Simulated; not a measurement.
{"formula": "Rb2Os3TaO12", "space_group": "R-3m", "property": "magnetic ordering temperature, exchange couplings and magnons", "method": {"name": "r²SCAN linear response, with a classical Monte Carlo", "program": "The DFT code and UppASD 6.0.2"}, "notes": ["These values belong to the calculated collinear order, which may well not be the real one, and another order would have others.", "The spins are turned slightly, with all the electrons free to relax, and the energy is mapped on E = −Σ J e·e over pairs of unit vectors, so a positive J favours parallel spins.", "The model leaves out anisotropy, which can hold a collinear order against a small gain.", "The Curie–Weiss temperature is much rougher than an ordering temperature, and can have the wrong sign where couplings compete.", "A coupling's neighbours are the number of such pairs that an atom of its first site has, on average.", "With the same couplings, quantum spins S would have mean-field and Curie–Weiss temperatures (S + 1)/S times as large as these classical ones.", "An element's sites are numbered as they come in the structure.", "The values leave out spin–orbit coupling.", "The remaining notes are on the crystal's structure and ground state.", "The ground state's band edges weren't searched for again with spin–orbit coupling, so its gap with that may be too wide. The ground state's two gaps alone don't show whether spin–orbit coupling has inverted the bands.", "With spin–orbit coupling a gap in r²SCAN is usually too narrow, unless the bands are inverted, so it needn't be nearer the real one than the gap without.", "The magnetic orders were compared without spin–orbit coupling, which is strong on Os, and can change which is lowest.", "r²SCAN can choose the wrong magnetic order, or give one to a crystal that really has none."], "caution": "Some of these results are doubtful; see the notes after them.", "values": {"neel_temperature_K": null, "mean_field_temperature_K": null, "curie_weiss_temperature_K": -44, "model_keeps_the_order": false, "magnon_bandwidth_meV": null, "mean_spins_with_what_they_induce_μB": {"Os": 1.87}, "chief_couplings": [{"pair": "Os–Os", "distance_Å": 3.58, "neighbours": 1.33, "spins": "parallel", "J_meV": 38.8}, {"pair": "Os–Os", "distance_Å": 3.58, "neighbours": 1.33, "spins": "opposed", "J_meV": -33.3}, {"pair": "Os–Os", "distance_Å": 3.58, "neighbours": 1.33, "spins": "opposed", "J_meV": -13.6}, {"pair": "Os–Os", "distance_Å": 6.21, "neighbours": 0.667, "spins": "parallel", "J_meV": -1.6}, {"pair": "Os–Os", "distance_Å": 6.21, "neighbours": 2, "spins": "parallel", "J_meV": -1.2}, {"pair": "Os–Os", "distance_Å": 6.21, "neighbours": 1.33, "spins": "opposed", "J_meV": 1.1}, {"pair": "Os–Os", "distance_Å": 7.17, "neighbours": 2.67, "spins": "half opposed", "J_meV": 2.3}, {"pair": "Os–Os", "distance_Å": 7.17, "neighbours": 0.667, "spins": "parallel", "J_meV": -0.7}, {"pair": "Os–Os", "distance_Å": 7.17, "neighbours": 2.67, "spins": "opposed", "J_meV": 0.3}, {"pair": "Os–Os", "distance_Å": 7.27, "neighbours": 6, "spins": "33% opposed", "J_meV": {"from": -1.1, "to": 0.6}}, {"pair": "Os–Os", "distance_Å": 10.75, "neighbours": 1.33, "spins": "opposed", "J_meV": -2.0}, {"pair": "Os–Os", "distance_Å": 10.75, "neighbours": 1.33, "spins": "opposed", "J_meV": 1.6}, {"pair": "Os–Os", "distance_Å": 10.75, "neighbours": 1.33, "spins": "parallel", "J_meV": 1.0}]}, "structure": {"cell": {"a": 7.167, "c": 17.94}, "sites": [["Rb", "6c", 0, 0, 0.3778], ["Os", "9d", 0.5, 0, 0.5], ["Ta", "3a", 0, 0, 0], ["O", "18h", 0.1277, 0.8723, 0.1842], ["O", "18h", 0.1304, 0.8696, 0.9372]], "relaxed_in": "r²SCAN", "starting_structure": "a calculated one from the Alexandria database"}, "ground_state": {"method": "r²SCAN", "program": "dft", "energy_above_hull_meV_per_atom": 18, "magnetic_order": "antiferromagnetic"}, "notes_on_the_results": {"notes": ["With all its spins parallel, the crystal lies 36 meV per spin above this order in r²SCAN, which is far more than in the model. So its spins don't follow the model, and none of these values can be relied on.", "In this calculation it is an insulator, with a gap of 0.18 eV. That is judged on a k-mesh, between whose points so narrow a gap may close. The moment on O2 (0.17 μB) counts as induced, and not as a spin. Induced moments are by Hirshfeld's partitioning.", "All of one atom's couplings add up to: Os +112 meV. In such a sum each counts as positive where it favours this order. The model fades them out between 7 and 14 Å, and each sum is of the faded ones, though the chief couplings are given whole. Pairs that the crystal's symmetry relates have different couplings in this order, which no Heisenberg model on a rigid lattice would give. One cause may be that the order strains the cell, so that the pairs' lengths differ from those listed by up to 0.05 Å. The couplings are therefore averaged for all but the magnons, and then add up to: Os +0.14 meV. In the model, parallel spins lie 5.9 meV per spin above this order, with the structure held.", "Cooled in UppASD, the model ends in a spiral or canted state, 6.9 meV per spin below this order. That gain is 99.0% of the cooled state's energy. In that state the Os–Os pairs at 3.58 Å that are parallel in this order have a mean cosine of −0.50, and the Os–Os pairs at 7.17 Å that are opposed in this order have a mean cosine of +1.00.", "In a classical Monte Carlo (UppASD) the cooled state orders at 33 K, against 54 K in mean field. Since that state isn't the collinear order that was calculated, neither of its temperatures is given as a value. Couplings from small turns may not hold so far from the calculated order, so they suggest only that turning some spins would lower it. In one direction its order has next to no stiffness, since its layers or chains are hardly coupled or since couplings cancel, and a lone layer or chain of such spins never quite orders. So the Monte Carlo's figure is only an estimate: the temperature at which the order spreads across the finite sample that was simulated, or across one of its layers. Whether and where the real crystal orders would depend on its anisotropy and on quantum fluctuations, which are left out.", "The response is on a k-mesh of 64 points, with a smearing of 0.05 eV. The DFT code warned that this smearing is too wide for a gap on that mesh, so the couplings may be far from those at 0 K.", "The remaining notes are on the crystal's structure and ground state.", "In its magnetic order, a distortion strains the crystal by up to 0.4% and shifts atoms by up to 0.09 Å, which is averaged out in the structure that is given.", "Without a U, the gap in r²SCAN of a compound with moments on an open d shell can be several times too narrow."]}, "run_times": {"this_property": ["r²SCAN single point (36 atoms, 30 k-points, spin-polarised, light settings): 23 s on 16 vCPUs (Intel Xeon).", "r²SCAN single point with exchange couplings (36 atoms, 64 k-points, spin-polarised): 5.7 min on 16 vCPUs (AMD EPYC).", "UppASD, classical Heisenberg Monte Carlo temperature scan with the model's ground state and spin waves (6 spins and 386 couplings per cell, supercells of some thousands of spins): 2.1 min on 2 vCPUs (AMD EPYC).", "Together these used 1.7 vCPU-hours."]}}